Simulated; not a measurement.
{"formula": "Li2BaMg2Ge2", "space_group": "R-3m", "property": "Seebeck coefficient against doping and temperature", "of": {"carriers": "holes"}, "method": {"name": "Boltzmann equation at a constant relaxation time, on r²SCAN's bands with spin–orbit coupling", "program": "The DFT code and BoltzTraP2 26.3.1", "known_error": "In our tests on six undoped semimetals at 300 K, it had the wrong sign in four, and missed the measured coefficients by 9 to 177 μV/K. In later tests with the DFT code on ScAs and WSi₂, whose bands overlap by over 1 eV, it had the right signs, and missed their small coefficients by up to 7 μV/K. Our only test on a doped crystal whose bands overlap by over 0.1 eV in r²SCAN was Cu₃SbSe₄, which is really a semiconductor, and there it missed measured coefficients by up to 340 μV/K. Our checks add no k-points between the lines that a note describes, so a value can occasionally be off by several times what they show, above all where many bands cross near an edge, as in a supercell."}, "notes": ["Each mass is that of one parabolic band with as many holes and the same conductivity or Seebeck coefficient. Those are of the holes alone, and count the undoped crystal's own among them.", "The values without an axis are for grains of all orientations side by side.", "While one sign of carrier conducts, the coefficient depends on how the relaxation time changes with energy, and not on its length. The second set of values has scattering in proportion to the density of states, which in doped crystals missed measurements by more, nearly always falling short, and sometimes had the wrong sign. Among undoped semimetals it had the measured sign in CoSi, NbP, NbAs, TaAs and ScAs, but on r²SCAN's bands not in Fe₂VAl.", "Doping only moves the Fermi level in the static crystal's bands, which is crude at 10²¹ per cm³. Phonon drag and polarons are left out, and whether the crystal can be so doped or so heated isn't calculated."], "caution": "Some of these results are doubtful; see the notes after them.", "values": {"net_doping_per_cm3": [1e+18, 1e+19, 1e+20, 1e+21], "seebeck_coefficient_microvolt_per_K": {"300 K": [-34, -29, 22, 22], "600 K": [-36, -32, 11, 51], "900 K": [-36, -33, -2, 77]}, "seebeck_coefficient_with_scattering_by_density_of_states_microvolt_per_K": {"300 K": [-16, -11, 32, -6], "600 K": [-15, -12, 13, 2], "900 K": [-16, -15, -1, 11]}, "seebeck_coefficient_by_axis_microvolt_per_K": {"a": {"300 K": [-4, 1, 45, 24], "600 K": [3, 7, 47, 54], "900 K": [5, 8, 38, 81]}, "c": {"300 K": [-91, -90, -56, 5], "600 K": [-114, -113, -89, 32], "900 K": [-123, -122, -109, 46]}}, "conductivity_over_relaxation_time_1e18_per_ohm_m_s": {"300 K": [9.4, 9.3, 9.1, 42], "600 K": [14, 14, 13, 41], "900 K": [19, 19, 19, 40]}, "conductivity_over_relaxation_time_by_axis_1e18_per_ohm_m_s": {"a": {"300 K": [9.3, 9.3, 11, 55], "600 K": [14, 14, 15, 54], "900 K": [19, 19, 20, 53]}, "c": {"300 K": [9.7, 9.3, 6.2, 16], "600 K": [14, 13, 10, 15], "900 K": [18, 18, 15, 15]}}, "undoped_seebeck_coefficient_microvolt_per_K": {"300 K": -34, "600 K": -36, "900 K": -37}, "undoped_seebeck_coefficient_with_scattering_by_density_of_states_microvolt_per_K": {"300 K": -16, "600 K": -15, "900 K": -16}, "undoped_seebeck_coefficient_by_axis_microvolt_per_K": {"a": {"300 K": -4, "600 K": 2, "900 K": 4}, "c": {"300 K": -91, "600 K": -114, "900 K": -123}}, "undoped_conductivity_over_relaxation_time_1e18_per_ohm_m_s": {"300 K": 9.5, "600 K": 14, "900 K": 19}, "undoped_conductivity_over_relaxation_time_by_axis_1e18_per_ohm_m_s": {"a": {"300 K": 9.3, "600 K": 14, "900 K": 19}, "c": {"300 K": 9.8, "600 K": 14, "900 K": 18}}, "undoped_carriers_of_each_sign_per_cm3": {"300 K": 6.8e+19, "600 K": 1e+20, "900 K": 1.6e+20}, "fermi_level_below_the_valence_band_top_eV": {"300 K": [0.1, 0.11, 0.14, 0.43], "600 K": [0.11, 0.11, 0.14, 0.41], "900 K": [0.11, 0.11, 0.14, 0.39]}, "conductivity_mass_in_electron_masses": {"300 K": [0.49, 0.49, 0.49, 0.68], "600 K": [0.51, 0.51, 0.52, 0.69], "900 K": [0.55, 0.55, 0.56, 0.71]}, "seebeck_mass_in_electron_masses": {"300 K": [0.75, 0.75, 0.8, 0.73], "600 K": [0.79, 0.79, 0.8, 0.87], "900 K": [0.82, 0.82, 0.82, 0.97]}, "highest_power_factor_over_relaxation_time_1e10_W_per_m_K2_s": {"300 K": 4.3, "600 K": 11, "900 K": 24}, "doping_at_that_power_factor_per_cm3": {"300 K": 3e+20, "600 K": 6e+20, "900 K": 1e+21}, "seebeck_coefficient_at_that_power_factor_microvolt_per_K": {"300 K": 50, "600 K": 64, "900 K": 77}, "overlap_of_these_bands_eV": 0.15}, "structure": {"cell": {"a": 4.592, "c": 26.227}, "sites": [["Li", "6c", 0, 0, 0.4303], ["Ba", "3a", 0, 0, 0], ["Mg", "6c", 0, 0, 0.1359], ["Ge", "6c", 0, 0, 0.2422]], "relaxed_in": "r²SCAN", "starting_structure": "a measured one from the Crystallography Open Database"}, "ground_state": {"method": "r²SCAN", "program": "dft", "energy_above_hull_meV_per_atom": 0, "magnetic_order": "none"}, "notes_on_the_results": {"notes": ["The undoped crystal's own electrons and holes change the coefficient by 10 μV/K or more up to 10²⁰ per cm³ at 300 K, up to 10²⁰ at 600 K and up to 10²⁰ at 900 K, and the second set's often at heavier doping and lower temperature too. Those values, of which some even have their sign reversed, hang on the overlap, and on giving electrons and holes the same relaxation time. r²SCAN can close a real gap. HSE06 gives these bands no gap.", "The bands have an overlap of 0.15 eV, against an overlap of 0.09 eV without spin–orbit coupling. A narrow gap or an overlap can change much with the method, and these results with it.", "Within 0.3 eV of their top, the valence bands have maxima at Γ (one valley) and at Γ (one valley, 0.10 eV lower).", "The sums count the calculated bands' states within 1.2 eV of the band edges, with BoltzTraP2's limit on the Fermi function's argument (fd._FD_XMAX) set to 60. For the second set, our script finds the mean squared velocity at each energy in bins of 0.005 meV, on up to eight randomly shifted k-meshes.", "BoltzTraP2 interpolated the bands from 835 k-points that symmetry leaves distinct, and misses further points near the edges by about 1 meV. The crystal's lattice planes lie up to 8.7 Å apart, so each k-point near a band edge was put on a line of 16 across the zone, at right angles to those planes. As a check, the sums were repeated with lines of half as many, and with a Fourier series that is smoother from one line to the next, and on a coarser mesh of the interpolated bands, each time with other random shifts. That changes the given tables of Seebeck coefficients and conductivities by 2% or less, with a coefficient's size taken as at least 86 μV/K and at most 500.", "If the real crystal has a gap, even HSE06 may leave it too narrow or closed, since the structure was relaxed without one, which can move the bonds that set it.", "The undoped values hang on the overlap, and the coefficient above all on the assumption that electrons and holes have the same relaxation time.", "The highest power factor is sought among the dopings of 10¹⁷ to 10²¹ per cm³ that give the coefficient the carriers' own sign, and leave the Fermi level within 0.5 eV of the overlap. At 900 K it is still rising at one of those limits. At 300, 600 and 900 K its coefficient is under 100 μV/K in size, so the carriers' own conduction of heat would leave a poor thermoelectric.", "The remaining notes are on the crystal's structure and ground state.", "The ground state's bands, in r²SCAN, touch or overlap only slightly, and that functional can close a real gap."]}, "run_times": {"this_property": ["r²SCAN+SOC single point with band energies, 3 runs (7 atoms, 392 k-points): from 10 s (bands at 35 k-points) to 28 s (bands at 215 k-points) on 16 vCPUs (AMD EPYC), summing to 56 s.", "r²SCAN+SOC single point with band energies, 2 runs (7 atoms, 392 k-points): 82 s (bands at 249 k-points) and 3.0 min (bands at 250 k-points) on 4 vCPUs (Intel Xeon).", "BoltzTraP2, band interpolation and Boltzmann transport, 4 runs (7 atoms, 7 bands): from 14 s to 28 s (both of those: 835 irreducible k-points) on 4 vCPUs (AMD EPYC), summing to 73 s.", "BoltzTraP2, band interpolation and search for valleys (7 atoms, 7 bands, 342 irreducible k-points): 3 s on 4 vCPUs (AMD EPYC).", "Together these used 37 vCPU-minutes."]}}